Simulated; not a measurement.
{"formula": "EuCu2", "space_group": "Imma", "property": "magnetic moments under pressure", "method": {"name": "r²SCAN, from cells of slightly less and more volume with the shape and atoms relaxed, at 0 K", "program": "dft", "known_error": "In our tests of r²SCAN on three strongly magnetic metals, the net moment's fall with pressure was within 12% of the measured one in two of them, but three times too small in YFe₂, and in 29 crystals whose d ln m/d ln V was 1 or more, another meta-GGA found no magnetic order in half, and typically differed by a factor of two in the rest."}, "notes": ["The remaining notes are on the crystal's structure and ground state.", "r²SCAN puts Eu's filled 4f levels too high, which narrows the gap of a compound of divalent Eu or closes it, and its volume can be 5% too small.", "r²SCAN can choose the wrong magnetic order in a metal."], "structure": {"cell": {"a": 4.38, "b": 7.109, "c": 7.352}, "sites": [["Eu", "4e", 0, 0.25, 0.0485], ["Cu", "8h", 0, 0.0634, 0.6634]], "relaxed_in": "r²SCAN", "starting_structure": "a calculated one from the Materials Project"}, "values": {"log_moment_slope_with_log_volume": 0.0, "hydrostatic_bulk_modulus_GPa": 59.8}, "ground_state": {"method": "r²SCAN", "program": "dft", "energy_above_hull_meV_per_atom": 2, "magnetic_order": "ferromagnetic"}, "notes_on_the_results": {"notes": ["With 2% less and more volume (steps of 0.02 in ln V), and the shape and atoms relaxed, in the same magnetic order, the pressure changes by +1.26 and −1.13 GPa, which is a bulk modulus of 59.8 GPa. Each 1% of volume changes a by 0.18%, b by 0.47% and c by 0.35%.", "The integral of the spin density's size, which is 2.40 μB per atom, changes by −0.01% when squeezed and by −0.01% when stretched, so d ln m/d ln V is 0.00. The net moment changes by 0.000 and −0.002 μB per formula unit."]}, "run_times": {"this_property": ["r²SCAN relaxation in a fixed cell, 8 runs (6 atoms, 768 k-points, spin-polarised): from 17 s (1 step) to 30 s (3 steps) on 16 vCPUs (AMD EPYC), summing to 3.2 min."]}}